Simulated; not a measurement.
{"formula": "Sr2(VO)3(SeO3)5", "space_group": "Pnma", "property": "a calculation that gave no result", "of": "relaxed structure and ground state", "method": {"name": "AM05", "program": "VASP 6.6.1", "in_general": "The crystal is relaxed with density functional theory in VASP, a plane-wave PAW code, using AM05, a GGA functional, with spin. DFT starts from a learned potential's guess (PET-MAD or PET-OMat) where that lies near the starting structure, and from the starting structure too where the guess goes far. A few collinear magnetic orders are tried wherever a moment survives, and the relaxation keeps the starting symmetry unless such an order lowers it. All this is at 0 K, for perfectly ordered crystals, without zero-point energy, spin–orbit coupling, a Hubbard U or long-range dispersion forces. VASP gives the energies, forces and stresses, and our own optimiser moves the atoms and the cell, with the stress corrected for the finite cutoff."}, "notes": ["Its times may leave out other runs that it had begun."], "structure": {"relaxed_in": null, "starting_structure": "a measured one from the Crystallography Open Database", "before_relaxation": {"space_group": "Pnma", "cell": {"a": 16.921, "b": 10.644, "c": 9.059}, "sites": [["Sr", "4c", 0.191, 0.25, 0.1143], ["Sr", "4c", 0.2824, 0.25, 0.6449], ["V", "4c", 0.4794, 0.25, 0.5207], ["V", "8d", 0.1593, 0.5076, 0.4694], ["Se", "4c", 0.0628, 0.25, 0.6036], ["Se", "8d", 0.0471, 0.0187, 0.1825], ["Se", "8d", 0.1854, 0.5195, 0.8214], ["O", "4c", 0.044, 0.25, 0.7813], ["O", "4c", 0.4323, 0.25, 0.368], ["O", "8d", 0.0604, 0.1154, 0.0331], ["O", "8d", 0.0889, 0.6065, 0.4646], ["O", "8d", 0.0898, 0.6157, 0.1191], ["O", "8d", 0.1215, 0.0827, 0.2831], ["O", "8d", 0.1302, 0.1305, 0.6005], ["O", "8d", 0.2172, 0.5653, 0.6505], ["O", "8d", 0.2394, 0.6199, 0.9219], ["O", "8d", 0.2482, 0.1059, 0.8604]]}}, "notes_on_the_results": {"notes": ["It was stopped before it finished."]}, "run_times": {"this_calculation": ["The learned potential PET-OMat, first guess at the structure, which DFT may not use (112 atoms): 34 s on 4 vCPUs (AMD EPYC).", "VASP, AM05 single point, unfinished (112 atoms, 4 k-points, spin-polarised, light settings): 10 h on 32 vCPUs (Intel Xeon).", "Together these used 320 vCPU-hours."]}}